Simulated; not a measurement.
{"formula": "La4RuPt", "space_group": "C2/c", "property": "plasma frequency and Fermi velocity", "method": {"name": "r²SCAN", "program": "The DFT code and BoltzTraP2 26.3.1", "known_error": "In our tests on 28 metals, its plasma frequencies missed the measured ones by 13% in the median and were mostly too high, most of all in the magnets Fe and FeSn, at 1.7 and 2.6 times the measured."}, "notes": ["BoltzTraP2 interpolated the bands from 10226 irreducible k-points. The sums over the Fermi surface are at 300 K, without spin–orbit coupling. The plasma frequency is Drude's, unscreened. All electrons are taken to have one mean free path λ, which isn't calculated. Correlations that make electrons heavier are left out."], "values": {"plasma_frequency_eV": 2.06, "rms_fermi_velocity_1e5_m_per_s": 2.62, "resistivity_times_mean_free_path_1e-16_ohm_m2": 33.2, "lowest_plasma_frequency_eV": 1.99, "highest_plasma_frequency_eV": 2.12, "resistivity_times_mean_free_path_along_best_axis_1e-16_ohm_m2": 31.2, "resistivity_times_mean_free_path_along_worst_axis_1e-16_ohm_m2": 35.3}, "structure": {"cell": {"a": 15.73, "b": 7.173, "c": 7.201, "beta": 115.11}, "sites": [["La", "8f", 0.121, 0.0455, 0.0515], ["La", "8f", 0.1288, 0.4544, 0.6517], ["Ru", "4c", 0.25, 0.25, 0], ["Pt", "4e", 0, 0.2607, 0.25]], "relaxed_in": "r²SCAN", "starting_structure": "a calculated one from the Alexandria database"}, "ground_state": {"method": "r²SCAN", "program": "dft", "energy_above_hull_meV_per_atom": 38, "magnetic_order": "none"}, "notes_on_the_results": {"notes": ["The plasma frequency is 2.12 eV at 4° from c, 2.06 at 4° from the normal to the bc plane and 1.99 along b, with a root mean square of 2.06. On their own k-mesh, these sums have 0.72 states per eV and atom at the Fermi level.", "The resistivity times λ is 31.2 × 10⁻¹⁶ Ω m² at 8° from c, 33.5 at 8° from the normal to the bc plane and 35.3 along b, with a harmonic mean of 33.2."]}, "run_times": {"this_property": ["r²SCAN single point with band energies, 23 runs (12 atoms, 128 k-points): from 21 s (bands at 440 k-points) to 2.8 min (bands at 1,136 k-points) on 16 vCPUs, summing to 24 min.", "BoltzTraP2, band interpolation and Boltzmann transport, 4 runs (12 atoms, 8 bands): from 3 s (58 irreducible k-points) to 6 s (1,208 irreducible k-points) on 4 vCPUs (Intel Xeon), summing to 15 s.", "BoltzTraP2, band interpolation and Boltzmann transport, 2 runs (12 atoms, 8 bands): 69 s (3,635 irreducible k-points) and 4.6 min (10,226 irreducible k-points) on 32 vCPUs (AMD EPYC).", "Together these used 9.4 vCPU-hours."]}}